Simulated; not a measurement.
{"formula": "Ta6Mn5Fe", "space_group": "Immm", "property": "magnetic ground state among collinear orders", "method": {"name": "r²SCAN", "program": "dft", "known_error": "On metals of V to Ni other than oxides and halides in our tests, it told rightly whether a magnet has a net moment or is an antiferromagnet in 82 of 96, made strong magnets' net moments 14% too large on average, and gave moments to 13 of 22 that have no magnetic order. Its competing phases and elements may have used any of our builds. Put on one zero, their energies agreed within 0.13 meV per atom in nine of ten, but about one magnetic run in fifty ended in another state."}, "notes": ["The moments are spins alone, and a site's is that within a sphere whose radius is about 0.4 of its atom's shortest bond.", "A label such as Mn1 counts that element's sites, in the structure's order.", "The values with spin–orbit coupling rest on a further run, with no atom moved and the spins started along c. All the others leave it out.", "r²SCAN puts the magnetic metals Cr, Fe and Co too low in energy beside many of their compounds, so one that has been made can seem unstable, most of all where that element is among its competing phases.", "Plain r²SCAN's moments in the antiferromagnetic metals that we tested were about right where the measured ones are large, but 1 to 2 μB too high where those are about 2 μB or less. Plain r²SCAN also gives moments, small or large, to many metals that have no magnetic order."], "caution": "Some of these results are doubtful; see the notes after them.", "structure": {"cell": {"a": 4.308, "b": 6.095, "c": 12.916}, "sites": [["Ta", "4g", 0, 0.2486, 0], ["Ta", "8l", 0, 0.2505, 0.333], ["Mn", "2b", 0, 0.5, 0.5], ["Mn", "4i", 0, 0, 0.1666], ["Mn", "4j", 0.5, 0, 0.3337], ["Fe", "2c", 0.5, 0.5, 0]], "relaxed_in": "r²SCAN", "starting_structure": "a calculated one from the Alexandria database"}, "values": {"magnetic_order": "antiferromagnetic", "kind_of_order_is_decided_in_this_method": true, "net_moment_μB_per_formula_unit": 0.0, "site_moments_μB": {"Mn1": [0.1, -0.1], "Mn2": [0.04, -0.04], "Fe": [1.32, -1.32]}, "with_spin_orbit": {"sizes_of_spin_moments_μB": {"Fe": 1.32}}, "without_it_on_the_same_k_points": {"sizes_of_spin_moments_μB": {"Fe": 1.39}}, "list_of_orders": [{"order": "the ground state's order (spins opposed in all of the Fe–Fe pairs at 4.31 Å, none at 6.10 Å and 2/3 at 7.46 Å)", "energy_meV_per_magnetic_atom": -19.5}, {"order": "parallel spins", "energy_meV_per_magnetic_atom": 0}, {"order": "spins opposed in none of the Fe–Fe pairs at 4.31 Å, none at 6.10 Å and 2/3 at 7.46 Å", "energy_meV_per_magnetic_atom": 0.0}, {"order": "spins opposed in none of the Fe–Fe pairs at 4.31 Å, half at 6.10 Å and 2/3 at 7.46 Å", "energy_meV_per_magnetic_atom": 14.4}]}, "ground_state": {"method": "r²SCAN", "program": "dft", "energy_above_hull_meV_per_atom": 21}, "notes_on_the_results": {"notes": ["By their coarse meshes of k-points, the list's energies can be several meV off.", "Spins are opposed in all of the Fe–Fe pairs at 4.31 Å and in none at 6.10 Å. The spins form alternating (101) layers, 4.1 Å apart.", "This is the lowest state found from 20 collinear starts. The list's distances and energies, per Fe, are from rougher runs with fewer k-points, on the structure relaxed from parallel spins. With the full k-points, and relaxed only where that promised a gain, this state lies 14.0 meV per Fe below parallel spins. Relaxing this order promised next to no gain, so its structure is the one to which the parallel start relaxed. The list leaves out further states, from +19.3 up."]}}